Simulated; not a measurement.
{"formula": "Sr3Cu2Zn9", "space_group": "Immm", "property": "orbital make-up of the electronic states", "method": {"name": "r²SCAN, with Löwdin's projections of the states", "program": "our DFT code", "known_error": "In our tests on 61 crystals, our DFT code and VASP agreed within 0.05 eV on a centre and 1 point on a share nine times in ten, but another choice of orbitals often changes a share by 10 to 60% of itself, and typically moves a centre by 0.1 eV, or by 0.3 for an early metal's d and 0.7 for a metal's p."}, "notes": ["Our DFT code projects the states on free atoms' orbitals, made orthogonal by Löwdin's method, and our own script averages over energy, so counts and shares are approximate.", "A shell's centre is the mean energy of the middle 80% of its filled states, over all its element's atoms, and its marks are the means around their 10% and 90% points. Its count includes its share of the bonds, so a formally empty shell has one too.", "In our tests against measurement (in arXiv:1505.05245 and arXiv:2007.11150), r²SCAN put the d states of Zn and Cd 1.6 to 3.2 eV too high.", "Energies are from the Fermi level, and states are counted down to −12 eV, or −17 for Zn 3d. A shell may have gaps between its marks, so its centre is a mean and needn't be a level. Weight in a distant band can pull a mark far out, and the centre too.", "Densities of states are of both spins, and are converged to about 5%, except beside narrow peaks and in dips. Those at the Fermi level are averaged over about 0.1 eV, so beside a steep edge they take in its tail.", "The empty d shell of Sr is projected on for the shares, and not for the counts.", "The d shell of Sr is wide enough to take in part of the neighbours' states, so its weight at the Fermi level can be too high."], "caution": "Some of these results are doubtful; see the notes after them.", "values": {"filled_shells": {"Cu 3d": {"electrons_per_atom": 9.8, "centre_eV": -3.03, "lower_mark_eV": -3.7, "upper_mark_eV": -2.5}, "Zn 3d": {"electrons_per_atom": 10.0, "centre_eV": -7.43, "lower_mark_eV": -7.9, "upper_mark_eV": -7.0}}, "states_at_the_fermi_level_per_eV_per_atom": 0.46, "mean_states_per_eV_per_atom_in_ranges_from_the_fermi_level": {"−1.5 to 0 eV": 0.41, "−0.3 to 0 eV": 0.48, "0 to 0.3 eV": 0.41, "0 to 1.5 eV": 0.38}, "shares_at_the_fermi_level_percent": {"Sr 4d": 38, "Cu 3d": 3, "Zn 3d": 1, "the rest": 58}, "states_at_the_fermi_level_per_eV_per_atom_of_its_element": {"Sr 4d": 0.82, "Cu 3d": 0.082, "Zn 3d": 0.007}}, "structure": {"cell": {"a": 4.32, "b": 10.467, "c": 12.48}, "sites": [["Sr", "2a", 0, 0, 0], ["Sr", "4i", 0, 0, 0.3077], ["Cu", "4h", 0, 0.2378, 0.5], ["Zn", "2d", 0.5, 0, 0.5], ["Zn", "8l", 0, 0.2863, 0.1049], ["Zn", "8l", 0, 0.3116, 0.3123]], "relaxed_in": "r²SCAN", "starting_structure": "a calculated one from the Alexandria database"}, "ground_state": {"method": "r²SCAN", "program": "our DFT code", "energy_above_hull_meV_per_atom": 45, "magnetic_order": "none"}, "notes_on_the_results": {"notes": ["Within 1.5 eV of the Fermi level the density of states, per eV and atom and averaged over about 0.1 eV, is highest (0.51) at −0.30 eV. Within 1.5 eV of the Fermi level it is lowest (0.30) at −1.20 eV.", "The rest of the states lies in shells that aren't named, such as most elements' outer s, or in no orbital, as between the atoms. At the Fermi level it is so large that the named shells are a poor description. Most metals' empty p shells aren't projected on, so their neighbours' counts and shares take in part of that weight.", "The remaining notes are on the crystal's structure and ground state.", "The crystal's relaxation moved far from the starting structure."]}, "run_times": {"this_property": ["Our DFT code, r²SCAN single point with density of states, 2 runs (14 atoms, 9×9×9 k-mesh, 17×17×17 k-mesh for the density of states): 1.9 to 2.0 min each on 16 vCPUs (AMD EPYC).", "Of these, the runs added for the analysis of the shells (methods run: r²SCAN) used 32 vCPU-minutes.", "Of these, the runs added for the analysis of the Fermi level (methods run: r²SCAN) used 31 vCPU-minutes.", "A calculation may also rest on runs that weren't added for it."]}}